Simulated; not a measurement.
{"formula": "Ni2IrZn", "space_group": "Cm", "property": "Bader charges", "method": {"name": "r²SCAN, with Bader's analysis of the density", "program": "our DFT code", "known_error": "In our tests on over 100 crystals, our DFT code's and VASP's mean charges of an element differed by 0.01 e in the median, and by about 0.3 e at most, in perchlorates, where our DFT code's match a calculation with all the electrons."}, "notes": ["A Bader charge is not an oxidation state: in a salt it's usually smaller, and in an alloy it also counts how the atoms share the space.", "Our own script averages the atoms' charges, and gives any maximum of the density on a bond between two like atoms of a non-metal or metalloid to those atoms.", "Electrons between the atoms, as in an electride, count as an atom's unless the density has a maximum there.", "The values leave out spin–orbit coupling.", "The remaining notes are on the crystal's structure and ground state.", "r²SCAN can give a metal moments that are too large, or that the real one lacks, and can choose the wrong order."], "caution": "The crystal's structure or ground state is in some doubt; see the notes after the results.", "values": {"mean_charges_e": {"Ni": 0.08, "Ir": -0.57, "Zn": 0.42}, "mean_basin_volumes_Å3": {"Ni": 10.8, "Ir": 16.5, "Zn": 10.5}}, "structure": {"cell": {"a": 8.504, "b": 2.634, "c": 4.418, "beta": 101.3}, "sites": [["Ni", "2a", 0, 0, 0], ["Ni", "2a", 0.2523, 0, 0.7427], ["Ir", "2a", 0.5042, 0, 0.5133], ["Zn", "2a", 0.7487, 0, 0.2295]], "relaxed_in": "r²SCAN", "starting_structure": "a calculated one from the Alexandria database"}, "ground_state": {"method": "r²SCAN", "program": "our DFT code", "energy_above_hull_meV_per_atom": 36, "magnetic_order": "antiferromagnetic"}, "notes_on_the_results": {"notes": ["The remaining notes are on the crystal's structure and ground state.", "Another structure of this formula, one from Alexandria in space group Cmmm, lies 25 meV per atom below the crystal."]}, "run_times": {"this_property": ["Our DFT code, r²SCAN single point with Bader charges (8 atoms, 2,592 k-points, spin-polarised): 2.2 min on 16 vCPUs (Intel Xeon)."]}}